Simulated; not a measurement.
{"material": "amorphous Sc₀.₈Hf₀.₂O₁.₆ on GaN", "family": "amorphous insulators on GaN and silicon carbide", "design": {"channel": "GaN", "host": "Sc", "guest": "Hf", "share": 0.2, "nitrogen": 0}, "what": "one periodic stack of amorphous Sc₀.₈Hf₀.₂O₁.₆ and GaN(0001), with two interfaces", "formula": "Ga120Hf8Sc32H18N120O73", "method": "Quenched from the melt with the learned potential PET-MAD, and partly relaxed in r²SCAN with the channel's inner planes held. The barriers use this stack's line-up, HSE06 edges for the channel, and dielectric-dependent PBE0 edges for the vibrating glass. The channel is two mirrored halves, whose backs are capped with hydrogen and face each other across a gap.", "check_against_measurements": {"summary": "Barriers for holes were compared with 18 photoemission values from three groups, mostly of simple oxides on GaN. A change of insulator within one group's values was 0.63 eV off, against 1.03 eV for predicting no change, but among the metal oxides alone it was hardly better than predicting no change. Barriers for electrons failed the same check (1.6 eV off, no better than no change), and oxynitrides, the interface's own dipole and the other properties are unchecked.", "properties": {"barrier for holes": {"bar": "missed, with an error in a change of 0.63 eV, where 0.5 was allowed and predicting no change gives 1.03", "least_change_taken_as_resolved": "0.65 eV"}}, "failed": {"barrier for electrons": "an error in a change of 1.63 eV, against a bar of 0.50 and 1.60 for predicting no change"}}, "known_limit": "Against 12 measured cases on GaN and SiC, ten of this method's conduction edges were within about 0.8 eV, as often high as low. MgO's was about 3 eV too low, and that of an oxide of Al and Ti 1.5 eV too high. So a change in the barrier for electrons between insulators was no better than predicting none.", "caveats": ["By our own rule, a cell is partly crystallised if its cations' strongest Bragg peak is over half a perfect crystal's. Glassy ones have 0.15 to 0.4 of it, and some lie between.", "The hybrid's gaps of these glasses can miss those of real films by about 2 eV either way. Silica's is 9.9 eV against a measured 8.9 (Afanas'ev and Stesmans, 2000), and MgO's barriers on GaN are 2.3 eV for holes and 0.1 for electrons, against a measured 1.2 and 2.8 (Supardan and colleagues, 2019)."], "quench_ps": 13.8, "partly_crystallised": false, "strongest_bragg_peak_of_the_cations": 0.283, "barriers_ev": {"electrons": 1.265, "holes": 1.552}, "r2scan_gap_at_one_k_point_ev": 2.228, "largest_force_left_ev_angstrom": 0.047, "structure_from_learned_potential": {"lattice_angstrom": [[9.567, 5.524, 0.0], [-9.567, 5.524, 0.0], [0.0, 0.0, 44.277]], "sites_fractional": [["Ga", 0.9967, 0.5005, 0.6332], ["Ga", 0.165, 0.834, 0.6345], ["Ga", 0.9954, 0.998, 0.6341], ["Ga", 0.1638, 0.3318, 0.6336], ["Ga", 0.3264, 0.6646, 0.6333], ["Ga", 0.3327, 0.1665, 0.6332], ["Ga", 0.496, 0.5011, 0.6327], ["Ga", 0.6633, 0.8335, 0.6335], ["Ga", 0.4948, 0.9972, 0.632], ["Ga", 0.6639, 0.3336, 0.6333], ["Ga", 0.8294, 0.6669, 0.6335], ["Ga", 0.8281, 0.1645, 0.6338], ["N", 0.1611, 0.6667, 0.6187], ["N", 0.3297, 0.0001, 0.6186], ["N", 0.1643, 0.1649, 0.6198], ["N", 0.3281, 0.498, 0.6187], ["N", 0.4954, 0.8297, 0.6189], ["N", 0.4969, 0.3336, 0.6188], ["N", 0.6634, 0.6672, 0.6191], ["N", 0.8311, 0.0005, 0.619], ["N", 0.6633, 0.1665, 0.619], ["N", 0.8308, 0.5007, 0.619], ["N", 0.9979, 0.8329, 0.6197], ["N", 0.9962, 0.3323, 0.6198], ["Ga", 0.166, 0.667, 0.575], ["Ga", 0.3325, 0.9999, 0.5748], ["Ga", 0.1663, 0.1663, 0.5754], ["Ga", 0.3325, 0.4997, 0.5749], ["Ga", 0.4995, 0.8324, 0.5749], ["Ga", 0.4996, 0.3332, 0.5749], ["Ga", 0.6664, 0.6669, 0.575], ["Ga", 0.8333, 0.0002, 0.5751], ["Ga", 0.6666, 0.167, 0.575], ["Ga", 0.8332, 0.5003, 0.575], ["Ga", 0.0002, 0.8334, 0.5755], ["Ga", 0.9996, 0.3332, 0.5753], ["N", 0.0, 0.5, 0.5606], ["N", 0.1667, 0.8333, 0.5606], ["N", 0.0, 0.0, 0.5606], ["N", 0.1667, 0.3333, 0.5606], ["N", 0.3333, 0.6667, 0.5606], ["N", 0.3333, 0.1667, 0.5606], ["N", 0.5, 0.5, 0.5606], ["N", 0.6667, 0.8333, 0.5606], ["N", 0.5, 0.0, 0.5606], ["N", 0.6667, 0.3333, 0.5606], ["N", 0.8333, 0.6667, 0.5606], ["N", 0.8333, 0.1667, 0.5606], ["Ga", 0.0, 0.5, 0.5164], ["Ga", 0.1667, 0.8333, 0.5164], ["Ga", 0.0, 0.0, 0.5164], ["Ga", 0.1667, 0.3333, 0.5164], ["Ga", 0.3333, 0.6667, 0.5164], ["Ga", 0.3333, 0.1667, 0.5164], ["Ga", 0.5, 0.5, 0.5164], ["Ga", 0.6667, 0.8333, 0.5164], ["Ga", 0.5, 0.0, 0.5164], ["Ga", 0.6667, 0.3333, 0.5164], ["Ga", 0.8333, 0.6667, 0.5164], ["Ga", 0.8333, 0.1667, 0.5164], ["N", 0.1667, 0.6667, 0.5019], ["N", 0.3333, 1.0, 0.5019], ["N", 0.1667, 0.1667, 0.5019], ["N", 0.3333, 0.5, 0.5019], ["N", 0.5, 0.8333, 0.5019], ["N", 0.5, 0.3333, 0.5019], ["N", 0.6667, 0.6667, 0.5019], ["N", 0.8333, 1.0, 0.5019], ["N", 0.6667, 0.1667, 0.5019], ["N", 0.8333, 0.5, 0.5019], ["N", 0.0, 0.8333, 0.5019], ["N", 1.0, 0.3333, 0.5019], ["Ga", 0.1667, 0.6667, 0.4577], ["Ga", 0.3333, 1.0, 0.4577], ["Ga", 0.1667, 0.1667, 0.4577], ["Ga", 0.3333, 0.5, 0.4577], ["Ga", 0.5, 0.8333, 0.4577], ["Ga", 0.5, 0.3333, 0.4577], ["Ga", 0.6667, 0.6667, 0.4577], ["Ga", 0.8333, 1.0, 0.4577], ["Ga", 0.6667, 0.1667, 0.4577], ["Ga", 0.8333, 0.5, 0.4577], ["Ga", 0.0, 0.8333, 0.4577], ["Ga", 1.0, 0.3333, 0.4577], ["N", 0.0, 0.5, 0.4433], ["N", 0.1667, 0.8333, 0.4433], ["N", 0.0, 0.0, 0.4433], ["N", 0.1667, 0.3333, 0.4433], ["N", 0.3333, 0.6667, 0.4433], ["N", 0.3333, 0.1667, 0.4433], ["N", 0.5, 0.5, 0.4433], ["N", 0.6667, 0.8333, 0.4433], ["N", 0.5, 0.0, 0.4433], ["N", 0.6667, 0.3333, 0.4433], ["N", 0.8333, 0.6667, 0.4433], ["N", 0.8333, 0.1667, 0.4433], ["Ga", 0.0, 0.5, 0.3991], ["Ga", 0.1667, 0.8333, 0.3991], ["Ga", 0.0, 0.0, 0.3991], ["Ga", 0.1667, 0.3333, 0.3991], ["Ga", 0.3333, 0.6667, 0.3991], ["Ga", 0.3333, 0.1667, 0.3991], ["Ga", 0.5, 0.5, 0.3991], ["Ga", 0.6667, 0.8333, 0.3991], ["Ga", 0.5, 0.0, 0.3991], ["Ga", 0.6667, 0.3333, 0.3991], ["Ga", 0.8333, 0.6667, 0.3991], ["Ga", 0.8333, 0.1667, 0.3991], ["N", 0.1667, 0.6667, 0.3846], ["N", 0.3333, 1.0, 0.3846], ["N", 0.1667, 0.1667, 0.3846], ["N", 0.3333, 0.5, 0.3846], ["N", 0.5, 0.8333, 0.3846], ["N", 0.5, 0.3333, 0.3846], ["N", 0.6667, 0.6667, 0.3846], ["N", 0.8333, 1.0, 0.3846], ["N", 0.6667, 0.1667, 0.3846], ["N", 0.8333, 0.5, 0.3846], ["N", 0.0, 0.8333, 0.3846], ["N", 1.0, 0.3333, 0.3846], ["H", 0.3333, 1.0, 0.3616], ["H", 0.1667, 0.1667, 0.3616], ["H", 0.3333, 0.5, 0.3616], ["H", 0.5, 0.8333, 0.3616], ["H", 0.6667, 0.6667, 0.3616], ["H", 0.6667, 0.1667, 0.3616], ["H", 0.8333, 0.5, 0.3616], ["H", 0.0, 0.8333, 0.3616], ["H", 1.0, 0.3333, 0.3616], ["Ga", 0.0024, 0.4963, 0.9991], ["Ga", 0.1667, 0.8297, 0.9977], ["Ga", 0.0017, 0.9961, 0.0011], ["Ga", 0.1726, 0.3335, 0.9997], ["Ga", 0.3359, 0.6659, 0.0003], ["Ga", 0.3372, 0.1648, 0.9999], ["Ga", 0.5019, 0.497, 0.9988], ["Ga", 0.6683, 0.8301, 0.0006], ["Ga", 0.5024, 0.9946, 0.9996], ["Ga", 0.6699, 0.3301, 0.0001], ["Ga", 0.8352, 0.6637, 0.0003], ["Ga", 0.8378, 0.1623, 0.0003], ["N", 0.167, 0.6647, 0.0137], ["N", 0.334, 0.9952, 0.0135], ["N", 0.1701, 0.1653, 0.0139], ["N", 0.3369, 0.4991, 0.0143], ["N", 0.5023, 0.8305, 0.0151], ["N", 0.5037, 0.3306, 0.0146], ["N", 0.6679, 0.6628, 0.0143], ["N", 0.8346, 0.9963, 0.0152], ["N", 0.6692, 0.1627, 0.0136], ["N", 0.8361, 0.4967, 0.014], ["N", 0.0034, 0.8307, 0.0146], ["N", 0.0038, 0.3318, 0.0144], ["Ga", 0.1666, 0.6668, 0.0581], ["Ga", 0.333, 0.9989, 0.058], ["Ga", 0.1674, 0.1669, 0.0584], ["Ga", 0.3341, 0.5, 0.0584], ["Ga", 0.5004, 0.8331, 0.0588], ["Ga", 0.5005, 0.3332, 0.0584], ["Ga", 0.6666, 0.6658, 0.0584], ["Ga", 0.8333, 0.9995, 0.0589], ["Ga", 0.6669, 0.1661, 0.0582], ["Ga", 0.8339, 0.4996, 0.0583], ["Ga", 0.001, 0.833, 0.0585], ["Ga", 0.0008, 0.3336, 0.0584], ["N", 0.0, 0.5, 0.0731], ["N", 0.1667, 0.8333, 0.0731], ["N", 0.0, 0.0, 0.0731], ["N", 0.1667, 0.3333, 0.0731], ["N", 0.3333, 0.6667, 0.0731], ["N", 0.3333, 0.1667, 0.0731], ["N", 0.5, 0.5, 0.0731], ["N", 0.6667, 0.8333, 0.0731], ["N", 0.5, 0.0, 0.0731], ["N", 0.6667, 0.3333, 0.0731], ["N", 0.8333, 0.6667, 0.0731], ["N", 0.8333, 0.1667, 0.0731], ["Ga", 0.0, 0.5, 0.1173], ["Ga", 0.1667, 0.8333, 0.1173], ["Ga", 0.0, 0.0, 0.1173], ["Ga", 0.1667, 0.3333, 0.1173], ["Ga", 0.3333, 0.6667, 0.1173], ["Ga", 0.3333, 0.1667, 0.1173], ["Ga", 0.5, 0.5, 0.1173], ["Ga", 0.6667, 0.8333, 0.1173], ["Ga", 0.5, 0.0, 0.1173], ["Ga", 0.6667, 0.3333, 0.1173], ["Ga", 0.8333, 0.6667, 0.1173], ["Ga", 0.8333, 0.1667, 0.1173], ["N", 0.1667, 0.6667, 0.1318], ["N", 0.3333, 1.0, 0.1318], ["N", 0.1667, 0.1667, 0.1318], ["N", 0.3333, 0.5, 0.1318], ["N", 0.5, 0.8333, 0.1318], ["N", 0.5, 0.3333, 0.1318], ["N", 0.6667, 0.6667, 0.1318], ["N", 0.8333, 1.0, 0.1318], ["N", 0.6667, 0.1667, 0.1318], ["N", 0.8333, 0.5, 0.1318], ["N", 0.0, 0.8333, 0.1318], ["N", 1.0, 0.3333, 0.1318], ["Ga", 0.1667, 0.6667, 0.176], ["Ga", 0.3333, 1.0, 0.176], ["Ga", 0.1667, 0.1667, 0.176], ["Ga", 0.3333, 0.5, 0.176], ["Ga", 0.5, 0.8333, 0.176], ["Ga", 0.5, 0.3333, 0.176], ["Ga", 0.6667, 0.6667, 0.176], ["Ga", 0.8333, 1.0, 0.176], ["Ga", 0.6667, 0.1667, 0.176], ["Ga", 0.8333, 0.5, 0.176], ["Ga", 0.0, 0.8333, 0.176], ["Ga", 1.0, 0.3333, 0.176], ["N", 0.0, 0.5, 0.1904], ["N", 0.1667, 0.8333, 0.1904], ["N", 0.0, 0.0, 0.1904], ["N", 0.1667, 0.3333, 0.1904], ["N", 0.3333, 0.6667, 0.1904], ["N", 0.3333, 0.1667, 0.1904], ["N", 0.5, 0.5, 0.1904], ["N", 0.6667, 0.8333, 0.1904], ["N", 0.5, 0.0, 0.1904], ["N", 0.6667, 0.3333, 0.1904], ["N", 0.8333, 0.6667, 0.1904], ["N", 0.8333, 0.1667, 0.1904], ["Ga", 0.0, 0.5, 0.2346], ["Ga", 0.1667, 0.8333, 0.2346], ["Ga", 0.0, 0.0, 0.2346], ["Ga", 0.1667, 0.3333, 0.2346], ["Ga", 0.3333, 0.6667, 0.2346], ["Ga", 0.3333, 0.1667, 0.2346], ["Ga", 0.5, 0.5, 0.2346], ["Ga", 0.6667, 0.8333, 0.2346], ["Ga", 0.5, 0.0, 0.2346], ["Ga", 0.6667, 0.3333, 0.2346], ["Ga", 0.8333, 0.6667, 0.2346], ["Ga", 0.8333, 0.1667, 0.2346], ["N", 0.1667, 0.6667, 0.2491], ["N", 0.3333, 1.0, 0.2491], ["N", 0.1667, 0.1667, 0.2491], ["N", 0.3333, 0.5, 0.2491], ["N", 0.5, 0.8333, 0.2491], ["N", 0.5, 0.3333, 0.2491], ["N", 0.6667, 0.6667, 0.2491], ["N", 0.8333, 1.0, 0.2491], ["N", 0.6667, 0.1667, 0.2491], ["N", 0.8333, 0.5, 0.2491], ["N", 0.0, 0.8333, 0.2491], ["N", 1.0, 0.3333, 0.2491], ["H", 0.3333, 1.0, 0.2721], ["H", 0.1667, 0.1667, 0.2721], ["H", 0.3333, 0.5, 0.2721], ["H", 0.5, 0.8333, 0.2721], ["H", 0.6667, 0.6667, 0.2721], ["H", 0.6667, 0.1667, 0.2721], ["H", 0.8333, 0.5, 0.2721], ["H", 0.0, 0.8333, 0.2721], ["H", 1.0, 0.3333, 0.2721], ["Sc", 0.0792, 0.2734, 0.8254], ["O", 0.8234, 0.671, 0.6754], ["O", 0.444, 0.7821, 0.7837], ["O", 0.9942, 0.9928, 0.6761], ["O", 0.4534, 0.1588, 0.9058], ["Sc", 0.332, 0.5153, 0.7017], ["Sc", 0.9916, 0.4291, 0.8728], ["O", 0.1653, 0.8267, 0.9545], ["O", 0.8317, 0.4359, 0.8994], ["O", 0.2457, 0.7415, 0.8351], ["O", 0.5925, 0.4688, 0.8985], ["O", 0.2282, 0.4026, 0.7879], ["Sc", 0.2983, 0.7057, 0.8763], ["O", 0.0838, 0.0853, 0.7884], ["O", 0.9292, 0.7147, 0.7822], ["Sc", 0.3491, 0.99, 0.9359], ["Sc", 0.4119, 0.9369, 0.7695], ["O", 0.3803, 0.2469, 0.7909], ["O", 0.1551, 0.4645, 0.8438], ["O", 0.9175, 0.2147, 0.7893], ["O", 0.9288, 0.7545, 0.9051], ["O", 0.3377, 0.3431, 0.7232], ["Sc", 0.1874, 0.5037, 0.9337], ["Sc", 0.1516, 0.1448, 0.6994], ["O", 0.0449, 0.2034, 0.7343], ["Sc", 0.3472, 0.9987, 0.701], ["O", 0.9897, 0.6674, 0.7247], ["O", 0.5914, 0.1156, 0.7886], ["O", 0.9231, 0.5549, 0.8451], ["O", 0.1469, 0.4895, 0.7236], ["O", 0.9384, 0.0068, 0.9016], ["Sc", 0.5443, 0.6144, 0.8838], ["Sc", 0.2779, 0.6153, 0.8094], ["Sc", 0.8189, 0.8278, 0.7003], ["O", 0.6992, 0.1265, 0.9027], ["Sc", 0.8177, 0.2918, 0.9312], ["O", 0.0055, 0.4955, 0.9564], ["Sc", 0.0455, 0.4061, 0.7628], ["O", 0.9077, 0.2237, 0.8516], ["O", 0.5282, 0.0707, 0.7304], ["Hf", 0.7313, 0.4745, 0.8648], ["O", 0.1909, 0.8395, 0.6758], ["Hf", 0.5875, 0.7534, 0.7562], ["O", 0.8456, 0.9519, 0.8443], ["O", 0.4915, 0.9904, 0.6733], ["Hf", 0.9071, 0.0401, 0.7636], ["O", 0.6664, 0.8238, 0.9587], ["O", 0.7406, 0.676, 0.8547], ["Hf", 0.0871, 0.8478, 0.75], ["Hf", 0.7338, 0.5716, 0.7682], ["Hf", 0.2241, 0.0633, 0.8206], ["O", 0.3397, 0.1674, 0.6764], ["Sc", 0.0582, 0.701, 0.8167], ["O", 0.7306, 0.9457, 0.7328], ["Sc", 0.8337, 0.8312, 0.9366], ["O", 0.4969, 0.4678, 0.9582], ["O", 0.2217, 0.9159, 0.7875], ["O", 0.7094, 0.3927, 0.786], ["O", 0.1252, 0.6077, 0.9004], ["O", 0.1731, 0.3359, 0.9574], ["Hf", 0.9189, 0.8506, 0.8685], ["O", 0.6809, 0.2658, 0.8475], ["Sc", 0.527, 0.0797, 0.8756], ["Sc", 0.9983, 0.6583, 0.9332], ["Sc", 0.1624, 0.6704, 0.7022], ["O", 0.9836, 0.4932, 0.6762], ["Sc", 0.5001, 0.3554, 0.6974], ["O", 0.6754, 0.3248, 0.957], ["Sc", 0.6512, 0.0039, 0.6971], ["O", 0.3368, 0.6644, 0.9586], ["O", 0.1499, 0.315, 0.6759], ["O", 0.8181, 0.1644, 0.6762], ["Sc", 0.7918, 0.0395, 0.8804], ["O", 0.1013, 0.5762, 0.7872], ["O", 0.6803, 0.8573, 0.6749], ["O", 0.6633, 0.4231, 0.7307], ["O", 0.4478, 0.6829, 0.7255], ["O", 0.457, 0.6264, 0.8406], ["O", 0.0767, 0.8858, 0.8415], ["O", 0.7082, 0.6836, 0.7346], ["O", 0.6267, 0.9779, 0.8462], ["Sc", 0.6773, 0.2565, 0.7512], ["O", 0.2899, 0.6353, 0.6736], ["Sc", 0.2428, 0.2451, 0.7612], ["O", 0.2252, 0.0567, 0.731], ["Sc", 0.9866, 0.3213, 0.6985], ["O", 0.3971, 0.085, 0.8386], ["O", 0.5557, 0.4139, 0.8377], ["Sc", 0.6555, 0.8143, 0.8286], ["O", 0.3593, 0.1612, 0.9582], ["O", 0.6631, 0.8104, 0.8985], ["O", 0.4775, 0.4937, 0.6743], ["O", 0.8668, 0.3302, 0.7339], ["O", 0.7379, 0.9002, 0.789], ["Hf", 0.5213, 0.3319, 0.9351], ["Sc", 0.0173, 0.1674, 0.9369], ["O", 0.5781, 0.5955, 0.7865], ["Sc", 0.7489, 0.1486, 0.8208], ["O", 0.0113, 0.3223, 0.9097], ["Sc", 0.4075, 0.4289, 0.8187], ["O", 0.86, 0.1695, 0.9587], ["O", 0.9869, 0.9931, 0.9595], ["O", 0.8527, 0.6774, 0.9589], ["O", 0.4036, 0.886, 0.8994], ["O", 0.2656, 0.8367, 0.7333], ["O", 0.233, 0.2401, 0.8385], ["Sc", 0.8297, 0.5169, 0.6986], ["O", 0.6631, 0.3581, 0.6743], ["Sc", 0.5045, 0.8072, 0.9337], ["Sc", 0.5471, 0.2517, 0.8142], ["O", 0.956, 0.9176, 0.7372], ["O", 0.4899, 0.9659, 0.9579], ["O", 0.3786, 0.6121, 0.9038]]}, "structure_after_r2scan": {"lattice_angstrom": [[9.567, 5.524, 0.0], [-9.567, 5.524, 0.0], [0.0, 0.0, 44.277]], "sites_fractional": [["Ga", 0.0001, 0.5045, 0.6335], ["Ga", 0.1686, 0.8378, 0.6348], ["Ga", 0.9992, 0.002, 0.6342], ["Ga", 0.1674, 0.336, 0.6339], ["Ga", 0.3296, 0.6681, 0.6336], ["Ga", 0.3361, 0.1704, 0.6335], ["Ga", 0.4994, 0.5052, 0.633], ["Ga", 0.6664, 0.8379, 0.6337], ["Ga", 0.4981, 0.0011, 0.6322], ["Ga", 0.6672, 0.3374, 0.6336], ["Ga", 0.8326, 0.6712, 0.6335], ["Ga", 0.8323, 0.1689, 0.6339], ["N", 0.1644, 0.6703, 0.619], ["N", 0.333, 0.0038, 0.6189], ["N", 0.1677, 0.1689, 0.62], ["N", 0.3314, 0.5019, 0.6189], ["N", 0.4981, 0.8335, 0.6192], ["N", 0.5002, 0.3374, 0.6191], ["N", 0.6664, 0.6713, 0.6192], ["N", 0.8346, 0.0044, 0.6191], ["N", 0.6669, 0.1702, 0.6192], ["N", 0.8341, 0.5045, 0.6192], ["N", 0.0015, 0.8368, 0.6198], ["N", 1.0, 0.3365, 0.62], ["Ga", 0.1663, 0.6674, 0.5752], ["Ga", 0.3329, 0.0003, 0.575], ["Ga", 0.1668, 0.1669, 0.5754], ["Ga", 0.3329, 0.5002, 0.5751], ["Ga", 0.4998, 0.8329, 0.5751], ["Ga", 0.5, 0.3337, 0.5751], ["Ga", 0.6667, 0.6674, 0.5751], ["Ga", 0.8337, 0.0007, 0.5752], ["Ga", 0.667, 0.1674, 0.5751], ["Ga", 0.8336, 0.5008, 0.5752], ["Ga", 0.0006, 0.8338, 0.5755], ["Ga", 0.0001, 0.3338, 0.5754], ["N", 0.0, 0.5, 0.5606], ["N", 0.1667, 0.8333, 0.5606], ["N", 0.0, 0.0, 0.5606], ["N", 0.1667, 0.3333, 0.5606], ["N", 0.3333, 0.6667, 0.5606], ["N", 0.3333, 0.1667, 0.5606], ["N", 0.5, 0.5, 0.5606], ["N", 0.6667, 0.8333, 0.5606], ["N", 0.5, 0.0, 0.5606], ["N", 0.6667, 0.3333, 0.5606], ["N", 0.8333, 0.6667, 0.5606], ["N", 0.8333, 0.1667, 0.5606], ["Ga", 0.0, 0.5, 0.5164], ["Ga", 0.1667, 0.8333, 0.5164], ["Ga", 0.0, 0.0, 0.5164], ["Ga", 0.1667, 0.3333, 0.5164], ["Ga", 0.3333, 0.6667, 0.5164], ["Ga", 0.3333, 0.1667, 0.5164], ["Ga", 0.5, 0.5, 0.5164], ["Ga", 0.6667, 0.8333, 0.5164], ["Ga", 0.5, 0.0, 0.5164], ["Ga", 0.6667, 0.3333, 0.5164], ["Ga", 0.8333, 0.6667, 0.5164], ["Ga", 0.8333, 0.1667, 0.5164], ["N", 0.1667, 0.6667, 0.5019], ["N", 0.3333, 1.0, 0.5019], ["N", 0.1667, 0.1667, 0.5019], ["N", 0.3333, 0.5, 0.5019], ["N", 0.5, 0.8333, 0.5019], ["N", 0.5, 0.3333, 0.5019], ["N", 0.6667, 0.6667, 0.5019], ["N", 0.8333, 1.0, 0.5019], ["N", 0.6667, 0.1667, 0.5019], ["N", 0.8333, 0.5, 0.5019], ["N", 0.0, 0.8333, 0.5019], ["N", 1.0, 0.3333, 0.5019], ["Ga", 0.1667, 0.6667, 0.4577], ["Ga", 0.3333, 1.0, 0.4577], ["Ga", 0.1667, 0.1667, 0.4577], ["Ga", 0.3333, 0.5, 0.4577], ["Ga", 0.5, 0.8333, 0.4577], ["Ga", 0.5, 0.3333, 0.4577], ["Ga", 0.6667, 0.6667, 0.4577], ["Ga", 0.8333, 1.0, 0.4577], ["Ga", 0.6667, 0.1667, 0.4577], ["Ga", 0.8333, 0.5, 0.4577], ["Ga", 0.0, 0.8333, 0.4577], ["Ga", 1.0, 0.3333, 0.4577], ["N", 0.0, 0.5, 0.4433], ["N", 0.1667, 0.8333, 0.4433], ["N", 0.0, 0.0, 0.4433], ["N", 0.1667, 0.3333, 0.4433], ["N", 0.3333, 0.6667, 0.4433], ["N", 0.3333, 0.1667, 0.4433], ["N", 0.5, 0.5, 0.4433], ["N", 0.6667, 0.8333, 0.4433], ["N", 0.5, 0.0, 0.4433], ["N", 0.6667, 0.3333, 0.4433], ["N", 0.8333, 0.6667, 0.4433], ["N", 0.8333, 0.1667, 0.4433], ["Ga", 0.0, 0.5, 0.3991], ["Ga", 0.1667, 0.8333, 0.3991], ["Ga", 0.0, 0.0, 0.3991], ["Ga", 0.1667, 0.3333, 0.3991], ["Ga", 0.3333, 0.6667, 0.3991], ["Ga", 0.3333, 0.1667, 0.3991], ["Ga", 0.5, 0.5, 0.3991], ["Ga", 0.6667, 0.8333, 0.3991], ["Ga", 0.5, 0.0, 0.3991], ["Ga", 0.6667, 0.3333, 0.3991], ["Ga", 0.8333, 0.6667, 0.3991], ["Ga", 0.8333, 0.1667, 0.3991], ["N", 0.1667, 0.6667, 0.3846], ["N", 0.3333, 1.0, 0.3846], ["N", 0.1667, 0.1667, 0.3846], ["N", 0.3333, 0.5, 0.3846], ["N", 0.5, 0.8333, 0.3846], ["N", 0.5, 0.3333, 0.3846], ["N", 0.6667, 0.6667, 0.3846], ["N", 0.8333, 1.0, 0.3846], ["N", 0.6667, 0.1667, 0.3846], ["N", 0.8333, 0.5, 0.3846], ["N", 0.0, 0.8333, 0.3846], ["N", 1.0, 0.3333, 0.3846], ["H", 0.3333, 1.0, 0.3616], ["H", 0.1667, 0.1667, 0.3616], ["H", 0.3333, 0.5, 0.3616], ["H", 0.5, 0.8333, 0.3616], ["H", 0.6667, 0.6667, 0.3616], ["H", 0.6667, 0.1667, 0.3616], ["H", 0.8333, 0.5, 0.3616], ["H", 0.0, 0.8333, 0.3616], ["H", 1.0, 0.3333, 0.3616], ["Ga", 0.0003, 0.4963, 0.9992], ["Ga", 0.164, 0.8288, 0.9973], ["Ga", 0.9987, 0.9958, 0.0006], ["Ga", 0.1697, 0.3328, 0.9996], ["Ga", 0.3331, 0.6647, 0.0008], ["Ga", 0.3347, 0.1638, 0.0002], ["Ga", 0.4989, 0.4959, 0.9995], ["Ga", 0.6658, 0.8292, 0.0012], ["Ga", 0.4996, 0.9939, 1.0], ["Ga", 0.6671, 0.3298, 0.0005], ["Ga", 0.833, 0.6637, 0.0001], ["Ga", 0.8356, 0.1625, 0.0006], ["N", 0.1649, 0.6647, 0.0138], ["N", 0.3314, 0.9941, 0.0136], ["N", 0.1674, 0.1646, 0.0138], ["N", 0.3339, 0.498, 0.0146], ["N", 0.4999, 0.8297, 0.0153], ["N", 0.5013, 0.3296, 0.015], ["N", 0.666, 0.6619, 0.0146], ["N", 0.8326, 0.9963, 0.0153], ["N", 0.667, 0.1624, 0.0138], ["N", 0.834, 0.4967, 0.014], ["N", 0.0015, 0.8309, 0.0143], ["N", 0.0019, 0.3318, 0.0144], ["Ga", 0.1662, 0.6669, 0.058], ["Ga", 0.3325, 0.9986, 0.058], ["Ga", 0.1669, 0.1667, 0.0582], ["Ga", 0.3335, 0.4997, 0.0585], ["Ga", 0.5, 0.8329, 0.0589], ["Ga", 0.5002, 0.3331, 0.0586], ["Ga", 0.6665, 0.6657, 0.0585], ["Ga", 0.8332, 0.9996, 0.0589], ["Ga", 0.6666, 0.166, 0.0583], ["Ga", 0.8337, 0.4998, 0.0583], ["Ga", 0.0008, 0.8331, 0.0583], ["Ga", 0.0006, 0.3337, 0.0584], ["N", 0.0, 0.5, 0.0731], ["N", 0.1667, 0.8333, 0.0731], ["N", 0.0, 0.0, 0.0731], ["N", 0.1667, 0.3333, 0.0731], ["N", 0.3333, 0.6667, 0.0731], ["N", 0.3333, 0.1667, 0.0731], ["N", 0.5, 0.5, 0.0731], ["N", 0.6667, 0.8333, 0.0731], ["N", 0.5, 0.0, 0.0731], ["N", 0.6667, 0.3333, 0.0731], ["N", 0.8333, 0.6667, 0.0731], ["N", 0.8333, 0.1667, 0.0731], ["Ga", 0.0, 0.5, 0.1173], ["Ga", 0.1667, 0.8333, 0.1173], ["Ga", 0.0, 0.0, 0.1173], ["Ga", 0.1667, 0.3333, 0.1173], ["Ga", 0.3333, 0.6667, 0.1173], ["Ga", 0.3333, 0.1667, 0.1173], ["Ga", 0.5, 0.5, 0.1173], ["Ga", 0.6667, 0.8333, 0.1173], ["Ga", 0.5, 0.0, 0.1173], ["Ga", 0.6667, 0.3333, 0.1173], ["Ga", 0.8333, 0.6667, 0.1173], ["Ga", 0.8333, 0.1667, 0.1173], ["N", 0.1667, 0.6667, 0.1318], ["N", 0.3333, 1.0, 0.1318], ["N", 0.1667, 0.1667, 0.1318], ["N", 0.3333, 0.5, 0.1318], ["N", 0.5, 0.8333, 0.1318], ["N", 0.5, 0.3333, 0.1318], ["N", 0.6667, 0.6667, 0.1318], ["N", 0.8333, 1.0, 0.1318], ["N", 0.6667, 0.1667, 0.1318], ["N", 0.8333, 0.5, 0.1318], ["N", 0.0, 0.8333, 0.1318], ["N", 1.0, 0.3333, 0.1318], ["Ga", 0.1667, 0.6667, 0.176], ["Ga", 0.3333, 1.0, 0.176], ["Ga", 0.1667, 0.1667, 0.176], ["Ga", 0.3333, 0.5, 0.176], ["Ga", 0.5, 0.8333, 0.176], ["Ga", 0.5, 0.3333, 0.176], ["Ga", 0.6667, 0.6667, 0.176], ["Ga", 0.8333, 1.0, 0.176], ["Ga", 0.6667, 0.1667, 0.176], ["Ga", 0.8333, 0.5, 0.176], ["Ga", 0.0, 0.8333, 0.176], ["Ga", 1.0, 0.3333, 0.176], ["N", 0.0, 0.5, 0.1904], ["N", 0.1667, 0.8333, 0.1904], ["N", 0.0, 0.0, 0.1904], ["N", 0.1667, 0.3333, 0.1904], ["N", 0.3333, 0.6667, 0.1904], ["N", 0.3333, 0.1667, 0.1904], ["N", 0.5, 0.5, 0.1904], ["N", 0.6667, 0.8333, 0.1904], ["N", 0.5, 0.0, 0.1904], ["N", 0.6667, 0.3333, 0.1904], ["N", 0.8333, 0.6667, 0.1904], ["N", 0.8333, 0.1667, 0.1904], ["Ga", 0.0, 0.5, 0.2346], ["Ga", 0.1667, 0.8333, 0.2346], ["Ga", 0.0, 0.0, 0.2346], ["Ga", 0.1667, 0.3333, 0.2346], ["Ga", 0.3333, 0.6667, 0.2346], ["Ga", 0.3333, 0.1667, 0.2346], ["Ga", 0.5, 0.5, 0.2346], ["Ga", 0.6667, 0.8333, 0.2346], ["Ga", 0.5, 0.0, 0.2346], ["Ga", 0.6667, 0.3333, 0.2346], ["Ga", 0.8333, 0.6667, 0.2346], ["Ga", 0.8333, 0.1667, 0.2346], ["N", 0.1667, 0.6667, 0.2491], ["N", 0.3333, 1.0, 0.2491], ["N", 0.1667, 0.1667, 0.2491], ["N", 0.3333, 0.5, 0.2491], ["N", 0.5, 0.8333, 0.2491], ["N", 0.5, 0.3333, 0.2491], ["N", 0.6667, 0.6667, 0.2491], ["N", 0.8333, 1.0, 0.2491], ["N", 0.6667, 0.1667, 0.2491], ["N", 0.8333, 0.5, 0.2491], ["N", 0.0, 0.8333, 0.2491], ["N", 1.0, 0.3333, 0.2491], ["H", 0.3333, 1.0, 0.2721], ["H", 0.1667, 0.1667, 0.2721], ["H", 0.3333, 0.5, 0.2721], ["H", 0.5, 0.8333, 0.2721], ["H", 0.6667, 0.6667, 0.2721], ["H", 0.6667, 0.1667, 0.2721], ["H", 0.8333, 0.5, 0.2721], ["H", 0.0, 0.8333, 0.2721], ["H", 1.0, 0.3333, 0.2721], ["Sc", 0.0696, 0.2728, 0.8262], ["O", 0.8287, 0.6793, 0.6753], ["O", 0.4498, 0.7929, 0.7839], ["O", 0.0011, 0.002, 0.6762], ["O", 0.447, 0.16, 0.9062], ["Sc", 0.3409, 0.526, 0.7022], ["Sc", 0.9819, 0.4262, 0.8725], ["O", 0.1601, 0.8246, 0.9542], ["O", 0.8345, 0.4479, 0.9017], ["O", 0.2463, 0.7444, 0.8358], ["O", 0.5903, 0.4759, 0.9001], ["O", 0.2341, 0.4084, 0.7892], ["Sc", 0.2957, 0.7088, 0.8773], ["O", 0.0889, 0.0901, 0.7879], ["O", 0.9395, 0.728, 0.7827], ["Sc", 0.3438, 0.9885, 0.9358], ["Sc", 0.4176, 0.9482, 0.7698], ["O", 0.3816, 0.2549, 0.7935], ["O", 0.1495, 0.4621, 0.8444], ["O", 0.9288, 0.2242, 0.7885], ["O", 0.9165, 0.7499, 0.9038], ["O", 0.3478, 0.3545, 0.724], ["Sc", 0.1824, 0.5042, 0.9338], ["Sc", 0.159, 0.155, 0.6995], ["O", 0.0554, 0.2154, 0.7342], ["Sc", 0.3534, 0.0086, 0.7011], ["O", 0.994, 0.6763, 0.7252], ["O", 0.5997, 0.1271, 0.7895], ["O", 0.922, 0.5621, 0.8462], ["O", 0.1551, 0.4997, 0.724], ["O", 0.9337, 0.0076, 0.9005], ["Sc", 0.5421, 0.6193, 0.8845], ["Sc", 0.2857, 0.6244, 0.8098], ["Sc", 0.8262, 0.8378, 0.6996], ["O", 0.6967, 0.1302, 0.9031], ["Sc", 0.8135, 0.2931, 0.9317], ["O", 0.0017, 0.4958, 0.9567], ["Sc", 0.0554, 0.4156, 0.7634], ["O", 0.8939, 0.218, 0.85], ["O", 0.5341, 0.0846, 0.731], ["Hf", 0.7297, 0.4823, 0.8669], ["O", 0.1961, 0.8473, 0.6761], ["Hf", 0.6005, 0.7762, 0.7556], ["O", 0.8365, 0.9501, 0.843], ["O", 0.4982, 0.0015, 0.6735], ["Hf", 0.9188, 0.0552, 0.7626], ["O", 0.6603, 0.82, 0.9596], ["O", 0.7345, 0.6846, 0.855], ["Hf", 0.0946, 0.8589, 0.7501], ["Hf", 0.7467, 0.591, 0.7679], ["Hf", 0.2276, 0.066, 0.8207], ["O", 0.3443, 0.1756, 0.6767], ["Sc", 0.0599, 0.7034, 0.8179], ["O", 0.7406, 0.9608, 0.7322], ["Sc", 0.8257, 0.8288, 0.9363], ["O", 0.4891, 0.4641, 0.9592], ["O", 0.23, 0.9255, 0.7875], ["O", 0.7075, 0.4081, 0.7864], ["O", 0.1206, 0.6067, 0.9006], ["O", 0.1654, 0.3344, 0.9573], ["Hf", 0.9187, 0.8591, 0.8683], ["O", 0.6756, 0.2829, 0.8524], ["Sc", 0.5263, 0.0862, 0.8757], ["Sc", 0.9883, 0.6529, 0.9318], ["Sc", 0.1693, 0.6797, 0.7026], ["O", 0.9905, 0.5022, 0.6766], ["Sc", 0.5076, 0.3649, 0.6977], ["O", 0.67, 0.3247, 0.9575], ["Sc", 0.659, 0.0168, 0.6967], ["O", 0.3314, 0.6617, 0.9592], ["O", 0.1575, 0.3245, 0.6763], ["O", 0.8268, 0.1747, 0.6763], ["Sc", 0.7779, 0.0351, 0.8799], ["O", 0.1064, 0.5827, 0.788], ["O", 0.6855, 0.8672, 0.6749], ["O", 0.6723, 0.4366, 0.7306], ["O", 0.4543, 0.6931, 0.7266], ["O", 0.4508, 0.6265, 0.8408], ["O", 0.0785, 0.8917, 0.8419], ["O", 0.7133, 0.6969, 0.7342], ["O", 0.6159, 0.9734, 0.8478], ["Sc", 0.6844, 0.2707, 0.7521], ["O", 0.2969, 0.6446, 0.6741], ["Sc", 0.2519, 0.2543, 0.7618], ["O", 0.2327, 0.0687, 0.7316], ["Sc", 0.9941, 0.3321, 0.699], ["O", 0.401, 0.0916, 0.8387], ["O", 0.5515, 0.424, 0.8393], ["Sc", 0.6543, 0.7919, 0.8262], ["O", 0.3557, 0.1597, 0.9588], ["O", 0.6576, 0.8137, 0.9004], ["O", 0.4842, 0.5022, 0.6746], ["O", 0.874, 0.3393, 0.7347], ["O", 0.7393, 0.938, 0.7898], ["Hf", 0.5155, 0.331, 0.9356], ["Sc", 0.0109, 0.1674, 0.9362], ["O", 0.62, 0.648, 0.7893], ["Sc", 0.7427, 0.1055, 0.8163], ["O", 0.0033, 0.3215, 0.9093], ["Sc", 0.3851, 0.4132, 0.8237], ["O", 0.8559, 0.1709, 0.959], ["O", 0.9786, 0.993, 0.9592], ["O", 0.8483, 0.6777, 0.9588], ["O", 0.3986, 0.888, 0.9005], ["O", 0.2718, 0.8472, 0.7335], ["O", 0.2213, 0.2331, 0.841], ["Sc", 0.8358, 0.526, 0.6984], ["O", 0.6688, 0.3651, 0.6745], ["Sc", 0.4996, 0.807, 0.9346], ["Sc", 0.5582, 0.2654, 0.8164], ["O", 0.9621, 0.9265, 0.737], ["O", 0.4847, 0.9645, 0.9585], ["O", 0.3741, 0.6128, 0.9042]]}, "definitions": "The barrier for holes is the channel's valence edge less the insulator's, and that for electrons is the insulator's conduction edge less the channel's. By our own rule, the glass's valence edge passes over one filled level for every 20 anions, which in oxides usually puts it 0.2 to 0.7 eV under the highest, and with nitrogen can put it further. Its conduction edge passes over up to as many empty levels that are spread over fewer than ten atoms.", "run_times": ["r²SCAN and HSE06 on the channel's crystal (4 atoms): 11 s on 16 vCPUs (Intel Xeon).", "melt, quench and vibrations of the glass with PET-MAD, 6 runs (104 atoms): 899 to 1,171 s each on 4 vCPUs (Intel Xeon).", "r²SCAN relaxation of the glass in the DFT code, 6 runs (104 atoms): 169 to 584 s each on 16 vCPUs (AMD EPYC, Intel Xeon).", "levels of the glass in the DFT code, once with HSE06 and twice with dielectric-dependent PBE0, 6 runs (104 atoms): 291 to 599 s each on 16 vCPUs (AMD EPYC, Intel Xeon).", "melt and quench of the insulator on the channel with PET-MAD, 10 runs (281 atoms): 545 to 2,305 s each on 16 vCPUs (AMD EPYC, Intel Xeon).", "r²SCAN relaxation of the stack in the DFT code, 10 runs (371 atoms): 350 to 603 s each on 16 vCPUs (AMD EPYC, Intel Xeon)."]}